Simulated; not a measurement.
{"formula": "K2Y2HfTe6", "space_group": "C2/m", "property": "relaxed structure and formation energy", "method": {"name": "r²SCAN+rVV10", "program": "dft"}, "notes": ["A learned potential took the relaxation's first steps, and DFT finished it. No distortion of lower symmetry was looked for, except any that an order of spins or orbitals brings, so the crystal may be unstable against one.", "The values with spin–orbit coupling rest on a further run, with no atom moved. All the others leave it out.", "The hull is built from a list of measured and predicted phases of these elements, in the same method. Most of those were relaxed by a learned potential and then loosely by DFT, which in a few left the potential's cell as it was.", "In our tests the cohesive energies of 22 transition metals missed by 0.4 eV per atom on average, and a compound carries its elements' errors in proportion.", "A label such as Te1 counts that element's sites, in the structure's order.", "The formation energy is relative to bcc K, hcp Y (ferromagnetic in r²SCAN+rVV10, unlike the real metal; the moments lower that metal by about 40 meV per Y atom), hcp Hf and trigonal Te.", "Our list of phases has no other structure of this formula, so none was compared.", "Without spin–orbit coupling, a narrow gap in r²SCAN+rVV10 of a compound of Sb, Te, Hg or Tl can be too wide as well as too narrow.", "With spin–orbit coupling a gap in r²SCAN+rVV10 is usually too narrow, so it needn't be nearer the real one than the gap without."], "structure": {"cell": {"a": 7.484, "b": 12.902, "c": 8.633, "beta": 107.56}, "sites": [["K", "4g", 0, 0.1721, 0], ["Y", "4h", 0, 0.332, 0.5], ["Hf", "2c", 0, 0, 0.5], ["Te", "4i", 0.2466, 0, 0.2941], ["Te", "8j", 0.2329, 0.1568, 0.7084]], "relaxed_in": "r²SCAN+rVV10", "before_relaxation": {"source": "a calculated one from the Alexandria database", "space_group": "C2/m", "cell": {"a": 7.534, "b": 12.973, "c": 8.838, "beta": 107.21}, "sites": [["K", "4g", 0, 0.1714, 0], ["Y", "4h", 0, 0.332, 0.5], ["Hf", "2c", 0, 0, 0.5], ["Te", "4i", 0.2471, 0, 0.2983], ["Te", "8j", 0.2309, 0.1571, 0.7042]]}}, "values": {"formation_energy_eV_per_atom": -1.447, "energy_above_hull_meV_per_atom": 31, "cohesive_energy_eV_per_atom": 4.38, "band_gap_eV": 1.12, "gap_is_direct": false, "least_direct_gap_eV": 1.67, "density_g_per_cm3": 5.02, "volume_Å3_per_atom": 36.12, "magnetic_order": "none", "formation_energy_with_spin_orbit_eV_per_atom": -1.44, "band_gap_with_spin_orbit_eV": 0.82, "least_direct_gap_with_spin_orbit_eV": 1.32, "dimensions_of_bonding": 3, "is_polar": false, "nearest_neighbours_Å": {"Hf–Te": 2.91, "Y–Te": 3.07, "K–Te": 3.46}, "neighbours": {"K": "6 Te (2 at 3.46, 2 at 3.47 and 2 at 3.49 Å) [KTe₆ octahedron, angles 73 to 105°]", "Y": "6 Te (4 at 3.07 and 2 at 3.08 Å) [YTe₆ octahedron, angles 85 to 93°]", "Hf": "6 Te (4 at 2.91 and 2 at 2.92 Å) [HfTe₆ octahedron]", "Te1": "1 Hf at 2.92 Å, 2 Y at 3.07 Å and 2 K at 3.46 Å", "Te2": "1 Hf at 2.91 Å, 2 Y at 3.07 and 3.08 Å and 2 K at 3.47 and 3.49 Å"}, "lowest_mixture_of_other_formulas": [{"formula": "KYTe2", "space_group": "R-3m", "share_of_atoms": 0.727, "formation_energy_eV_per_atom": -1.666, "structure_is_from": "the Materials Project"}, {"formula": "HfTe2", "space_group": "P-3m1", "share_of_atoms": 0.273, "formation_energy_eV_per_atom": -0.981, "structure_is_from": "the Materials Project"}], "energy_above_that_mixture_meV_per_atom": 31}, "notes_on_the_results": {"notes": ["Through its 6 Te, Y shares edges with 3 Y and 3 Hf. Through its 6 Te, Hf shares edges with 6 Y. That count leaves out K.", "No moments survive from a start with parallel spins.", "The band gap is indirect, from Γ to the zone-boundary point k = (0, 1, 0). The least direct gap lies at Γ. Here k is in the reciprocal axes of the conventional cell."], "on_the_method": {"known_error": "On compounds with a large volume per atom in our tests, it missed measured formation enthalpies by 0.06 eV per atom and volumes by 1.7% on average. Its competing phases and elements may have used any of our builds. Put on one zero, their energies agreed within 0.13 meV per atom in nine of ten, but about one magnetic run in fifty ended in another state."}}, "run_times": {"relaxation_and_ground_state": ["The learned potential PET-MAD, first guess at the structure, which DFT may not use (11 atoms): 9 s on 4 vCPUs (Intel Xeon).", "r²SCAN+rVV10 single point, 2 runs (11 atoms): 13 s (18 k-points) and 31 s (3×3×3 k-mesh, spin-polarised) on 4 vCPUs (Intel Xeon).", "r²SCAN+rVV10 relaxation, 2 runs (11 atoms): 14 s (3×3×3 k-mesh, 6 steps) and 18 s (100 k-points, 2 steps) on 16 vCPUs (Intel Xeon).", "r²SCAN+rVV10 single point with band energies (11 atoms, 3×3×3 k-mesh, bands at 77 k-points): 14 s on 16 vCPUs (Intel Xeon).", "r²SCAN+rVV10 single point with band energies (11 atoms, 3×3×3 k-mesh, bands at 20 k-points): 25 s on 4 vCPUs (Intel Xeon).", "r²SCAN+rVV10+SOC single point with band energies, 2 runs (11 atoms, 18 k-points): 14 s (bands at 11 k-points) and 31 s (with a search for the band edges over many further k-points) on 16 vCPUs (Intel Xeon).", "Together these used 29 vCPU-minutes."]}}